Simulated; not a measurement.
{"material": "amorphous Mg₀.₆Si₀.₄O₁.₂N₀.₁₃ on 4H-SiC", "family": "amorphous insulators on GaN and silicon carbide", "design": {"channel": "4H-SiC", "host": "Mg", "guest": "Si", "share": 0.4, "nitrogen": 0.1}, "what": "one periodic stack of amorphous Mg₀.₆Si₀.₄O₁.₂N₀.₁₃ and 4H-SiC(0001), with two interfaces", "formula": "Mg30C120H24N8O70Si140", "method": "Quenched from the melt with the learned potential PET-MAD, and partly relaxed in r²SCAN with the channel's inner planes held. The barriers use this stack's line-up, HSE06 edges for the channel, and dielectric-dependent PBE0 edges for the vibrating glass. The channel is two mirrored halves, whose backs are capped with hydrogen and face each other across a gap.", "check_against_measurements": {"summary": "Barriers for holes were compared with 18 photoemission values from three groups, mostly of simple oxides on GaN. A change of insulator within one group's values was 0.63 eV off, against 1.03 eV for predicting no change, but among the metal oxides alone it was hardly better than predicting no change. Barriers for electrons failed the same check (1.6 eV off, no better than no change), and oxynitrides, the interface's own dipole and the other properties are unchecked.", "properties": {"barrier for holes": {"bar": "missed, with an error in a change of 0.63 eV, where 0.5 was allowed and predicting no change gives 1.03", "least_change_taken_as_resolved": "0.65 eV"}}, "failed": {"barrier for electrons": "an error in a change of 1.63 eV, against a bar of 0.50 and 1.60 for predicting no change"}}, "known_limit": "Against 12 measured cases on GaN and SiC, ten of this method's conduction edges were within about 0.8 eV, as often high as low. MgO's was about 3 eV too low, and that of an oxide of Al and Ti 1.5 eV too high. So a change in the barrier for electrons between insulators was no better than predicting none.", "caveats": ["By our own rule, a cell is partly crystallised if its cations' strongest Bragg peak is over half a perfect crystal's. Glassy ones have 0.15 to 0.4 of it, and some lie between.", "The hybrid's gaps of these glasses can miss those of real films by about 2 eV either way. Silica's is 9.9 eV against a measured 8.9 (Afanas'ev and Stesmans, 2000), and MgO's barriers on GaN are 2.3 eV for holes and 0.1 for electrons, against a measured 1.2 and 2.8 (Supardan and colleagues, 2019)."], "why_null": "On GaN, this method put the conduction edge about 3 eV too low for MgO, and 1.5 eV too high for an oxide of Al and Ti, so it gives no barrier for electrons for insulators like those.", "quench_ps": 13.8, "partly_crystallised": false, "strongest_bragg_peak_of_the_cations": 0.193, "barriers_ev": {"electrons": null, "holes": 2.522}, "r2scan_gap_at_one_k_point_ev": 2.342, "largest_force_left_ev_angstrom": 0.033, "structure_from_learned_potential": {"lattice_angstrom": [[9.228, 5.328, 0.0], [-9.228, 5.328, 0.0], [0.0, 0.0, 45.189]], "sites_fractional": [["Si", 0.0037, 0.4992, 0.6058], ["Si", 0.1672, 0.831, 0.6074], ["Si", 0.0067, 0.9995, 0.6059], ["Si", 0.1662, 0.3313, 0.6048], ["Si", 0.3436, 0.6719, 0.6048], ["Si", 0.3314, 0.168, 0.6058], ["Si", 0.4998, 0.5053, 0.6075], ["Si", 0.6708, 0.8354, 0.6057], ["Si", 0.501, 0.0062, 0.605], ["Si", 0.6699, 0.3358, 0.6075], ["Si", 0.8339, 0.666, 0.6078], ["Si", 0.8346, 0.1652, 0.6057], ["C", 0.1722, 0.6673, 0.5929], ["C", 0.3311, 0.0012, 0.5926], ["C", 0.1686, 0.1673, 0.591], ["C", 0.3344, 0.5006, 0.5925], ["C", 0.5057, 0.8391, 0.5919], ["C", 0.5016, 0.3366, 0.5945], ["C", 0.6674, 0.6667, 0.593], ["C", 0.8376, 0.0001, 0.5925], ["C", 0.67, 0.1711, 0.5919], ["C", 0.8356, 0.5011, 0.5933], ["C", 0.0004, 0.8299, 0.5928], ["C", 0.0005, 0.3319, 0.592], ["Si", 0.1675, 0.6669, 0.5508], ["Si", 0.3323, 0.0001, 0.5507], ["Si", 0.1668, 0.1663, 0.55], ["Si", 0.3335, 0.5, 0.5504], ["Si", 0.5012, 0.8345, 0.5503], ["Si", 0.5004, 0.3341, 0.5513], ["Si", 0.6668, 0.6665, 0.5509], ["Si", 0.834, 0.9999, 0.5506], ["Si", 0.6675, 0.168, 0.5505], ["Si", 0.8335, 0.5002, 0.5511], ["Si", 0.9998, 0.8324, 0.551], ["Si", 0.9997, 0.3329, 0.5504], ["C", 0.1667, 0.5, 0.5369], ["C", 0.3333, 0.8333, 0.5369], ["C", 0.1667, 1.0, 0.5369], ["C", 0.3333, 0.3333, 0.5369], ["C", 0.5, 0.6667, 0.5369], ["C", 0.5, 0.1667, 0.5369], ["C", 0.6667, 0.5, 0.5369], ["C", 0.8333, 0.8333, 0.5369], ["C", 0.6667, 1.0, 0.5369], ["C", 0.8333, 0.3333, 0.5369], ["C", 0.0, 0.6667, 0.5369], ["C", 0.0, 0.1667, 0.5369], ["Si", 0.1667, 0.5, 0.495], ["Si", 0.3333, 0.8333, 0.495], ["Si", 0.1667, 1.0, 0.495], ["Si", 0.3333, 0.3333, 0.495], ["Si", 0.5, 0.6667, 0.495], ["Si", 0.5, 0.1667, 0.495], ["Si", 0.6667, 0.5, 0.495], ["Si", 0.8333, 0.8333, 0.495], ["Si", 0.6667, 1.0, 0.495], ["Si", 0.8333, 0.3333, 0.495], ["Si", 0.0, 0.6667, 0.495], ["Si", 0.0, 0.1667, 0.495], ["C", 0.1667, 0.6667, 0.481], ["C", 0.3333, 0.0, 0.481], ["C", 0.1667, 0.1667, 0.481], ["C", 0.3333, 0.5, 0.481], ["C", 0.5, 0.8333, 0.481], ["C", 0.5, 0.3333, 0.481], ["C", 0.6667, 0.6667, 0.481], ["C", 0.8333, 0.0, 0.481], ["C", 0.6667, 0.1667, 0.481], ["C", 0.8333, 0.5, 0.481], ["C", 0.0, 0.8333, 0.481], ["C", 0.0, 0.3333, 0.481], ["Si", 0.1667, 0.6667, 0.4393], ["Si", 0.3333, 0.0, 0.4393], ["Si", 0.1667, 0.1667, 0.4393], ["Si", 0.3333, 0.5, 0.4393], ["Si", 0.5, 0.8333, 0.4393], ["Si", 0.5, 0.3333, 0.4393], ["Si", 0.6667, 0.6667, 0.4393], ["Si", 0.8333, 0.0, 0.4393], ["Si", 0.6667, 0.1667, 0.4393], ["Si", 0.8333, 0.5, 0.4393], ["Si", 0.0, 0.8333, 0.4393], ["Si", 0.0, 0.3333, 0.4393], ["C", 1.0, 0.5, 0.4255], ["C", 0.1667, 0.8333, 0.4255], ["C", 0.0, 0.0, 0.4255], ["C", 0.1667, 0.3333, 0.4255], ["C", 0.3333, 0.6667, 0.4255], ["C", 0.3333, 0.1667, 0.4255], ["C", 0.5, 0.5, 0.4255], ["C", 0.6667, 0.8333, 0.4255], ["C", 0.5, 1.0, 0.4255], ["C", 0.6667, 0.3333, 0.4255], ["C", 0.8333, 0.6667, 0.4255], ["C", 0.8333, 0.1667, 0.4255], ["Si", 1.0, 0.5, 0.3836], ["Si", 0.1667, 0.8333, 0.3836], ["Si", 0.0, 0.0, 0.3836], ["Si", 0.1667, 0.3333, 0.3836], ["Si", 0.3333, 0.6667, 0.3836], ["Si", 0.3333, 0.1667, 0.3836], ["Si", 0.5, 0.5, 0.3836], ["Si", 0.6667, 0.8333, 0.3836], ["Si", 0.5, 1.0, 0.3836], ["Si", 0.6667, 0.3333, 0.3836], ["Si", 0.8333, 0.6667, 0.3836], ["Si", 0.8333, 0.1667, 0.3836], ["C", 0.1667, 0.6667, 0.3696], ["C", 0.3333, 0.0, 0.3696], ["C", 0.1667, 0.1667, 0.3696], ["C", 0.3333, 0.5, 0.3696], ["C", 0.5, 0.8333, 0.3696], ["C", 0.5, 0.3333, 0.3696], ["C", 0.6667, 0.6667, 0.3696], ["C", 0.8333, 0.0, 0.3696], ["C", 0.6667, 0.1667, 0.3696], ["C", 0.8333, 0.5, 0.3696], ["C", 0.0, 0.8333, 0.3696], ["C", 0.0, 0.3333, 0.3696], ["H", 0.1667, 0.6667, 0.3459], ["H", 0.3333, 0.0, 0.3459], ["H", 0.1667, 0.1667, 0.3459], ["H", 0.3333, 0.5, 0.3459], ["H", 0.5, 0.8333, 0.3459], ["H", 0.5, 0.3333, 0.3459], ["H", 0.6667, 0.6667, 0.3459], ["H", 0.8333, 0.0, 0.3459], ["H", 0.6667, 0.1667, 0.3459], ["H", 0.8333, 0.5, 0.3459], ["H", 0.0, 0.8333, 0.3459], ["H", 0.0, 0.3333, 0.3459], ["Si", 0.999, 0.5076, 0.9994], ["Si", 0.1722, 0.8399, 0.999], ["Si", 0.9977, 0.0015, 0.9999], ["Si", 0.1609, 0.3349, 0.9995], ["Si", 0.3395, 0.6689, 0.9969], ["Si", 0.3301, 0.1679, 0.9982], ["Si", 0.4961, 0.4975, 0.0007], ["Si", 0.666, 0.8385, 0.0032], ["Si", 0.4991, 0.9987, 0.9976], ["Si", 0.6643, 0.3324, 0.9984], ["Si", 0.8294, 0.6679, 0.9994], ["Si", 0.8343, 0.17, 0.0026], ["C", 0.1705, 0.6708, 0.0123], ["C", 0.3362, 0.0052, 0.0129], ["C", 0.1645, 0.1681, 0.013], ["C", 0.3303, 0.4993, 0.0135], ["C", 0.4985, 0.8358, 0.0143], ["C", 0.4983, 0.3322, 0.0131], ["C", 0.6635, 0.6675, 0.0137], ["C", 0.8354, 0.0033, 0.0158], ["C", 0.6647, 0.1666, 0.013], ["C", 0.8296, 0.501, 0.0133], ["C", 0.0001, 0.8351, 0.0128], ["C", 0.9985, 0.3393, 0.0141], ["Si", 0.1679, 0.6675, 0.0548], ["Si", 0.3341, 0.0009, 0.0551], ["Si", 0.1665, 0.1668, 0.0553], ["Si", 0.3325, 0.5001, 0.0553], ["Si", 0.4988, 0.8337, 0.0557], ["Si", 0.4996, 0.3327, 0.0553], ["Si", 0.666, 0.6664, 0.0558], ["Si", 0.8342, 0.0007, 0.0568], ["Si", 0.6656, 0.1664, 0.0554], ["Si", 0.8325, 0.4999, 0.0553], ["Si", 0.0003, 0.8337, 0.0552], ["Si", 0.0001, 0.335, 0.0559], ["C", 0.1667, 0.5, 0.0695], ["C", 0.3333, 0.8333, 0.0695], ["C", 0.1667, 1.0, 0.0695], ["C", 0.3333, 0.3333, 0.0695], ["C", 0.5, 0.6667, 0.0695], ["C", 0.5, 0.1667, 0.0695], ["C", 0.6667, 0.5, 0.0695], ["C", 0.8333, 0.8333, 0.0695], ["C", 0.6667, 1.0, 0.0695], ["C", 0.8333, 0.3333, 0.0695], ["C", 0.0, 0.6667, 0.0695], ["C", 0.0, 0.1667, 0.0695], ["Si", 0.1667, 0.5, 0.1114], ["Si", 0.3333, 0.8333, 0.1114], ["Si", 0.1667, 1.0, 0.1114], ["Si", 0.3333, 0.3333, 0.1114], ["Si", 0.5, 0.6667, 0.1114], ["Si", 0.5, 0.1667, 0.1114], ["Si", 0.6667, 0.5, 0.1114], ["Si", 0.8333, 0.8333, 0.1114], ["Si", 0.6667, 1.0, 0.1114], ["Si", 0.8333, 0.3333, 0.1114], ["Si", 0.0, 0.6667, 0.1114], ["Si", 0.0, 0.1667, 0.1114], ["C", 0.1667, 0.6667, 0.1254], ["C", 0.3333, 0.0, 0.1254], ["C", 0.1667, 0.1667, 0.1254], ["C", 0.3333, 0.5, 0.1254], ["C", 0.5, 0.8333, 0.1254], ["C", 0.5, 0.3333, 0.1254], ["C", 0.6667, 0.6667, 0.1254], ["C", 0.8333, 0.0, 0.1254], ["C", 0.6667, 0.1667, 0.1254], ["C", 0.8333, 0.5, 0.1254], ["C", 0.0, 0.8333, 0.1254], ["C", 0.0, 0.3333, 0.1254], ["Si", 0.1667, 0.6667, 0.1672], ["Si", 0.3333, 0.0, 0.1672], ["Si", 0.1667, 0.1667, 0.1672], ["Si", 0.3333, 0.5, 0.1672], ["Si", 0.5, 0.8333, 0.1672], ["Si", 0.5, 0.3333, 0.1672], ["Si", 0.6667, 0.6667, 0.1672], ["Si", 0.8333, 0.0, 0.1672], ["Si", 0.6667, 0.1667, 0.1672], ["Si", 0.8333, 0.5, 0.1672], ["Si", 0.0, 0.8333, 0.1672], ["Si", 0.0, 0.3333, 0.1672], ["C", 1.0, 0.5, 0.181], ["C", 0.1667, 0.8333, 0.181], ["C", 0.0, 0.0, 0.181], ["C", 0.1667, 0.3333, 0.181], ["C", 0.3333, 0.6667, 0.181], ["C", 0.3333, 0.1667, 0.181], ["C", 0.5, 0.5, 0.181], ["C", 0.6667, 0.8333, 0.181], ["C", 0.5, 1.0, 0.181], ["C", 0.6667, 0.3333, 0.181], ["C", 0.8333, 0.6667, 0.181], ["C", 0.8333, 0.1667, 0.181], ["Si", 1.0, 0.5, 0.2229], ["Si", 0.1667, 0.8333, 0.2229], ["Si", 0.0, 0.0, 0.2229], ["Si", 0.1667, 0.3333, 0.2229], ["Si", 0.3333, 0.6667, 0.2229], ["Si", 0.3333, 0.1667, 0.2229], ["Si", 0.5, 0.5, 0.2229], ["Si", 0.6667, 0.8333, 0.2229], ["Si", 0.5, 1.0, 0.2229], ["Si", 0.6667, 0.3333, 0.2229], ["Si", 0.8333, 0.6667, 0.2229], ["Si", 0.8333, 0.1667, 0.2229], ["C", 0.1667, 0.6667, 0.2368], ["C", 0.3333, 0.0, 0.2368], ["C", 0.1667, 0.1667, 0.2368], ["C", 0.3333, 0.5, 0.2368], ["C", 0.5, 0.8333, 0.2368], ["C", 0.5, 0.3333, 0.2368], ["C", 0.6667, 0.6667, 0.2368], ["C", 0.8333, 0.0, 0.2368], ["C", 0.6667, 0.1667, 0.2368], ["C", 0.8333, 0.5, 0.2368], ["C", 0.0, 0.8333, 0.2368], ["C", 0.0, 0.3333, 0.2368], ["H", 0.1667, 0.6667, 0.2605], ["H", 0.3333, 0.0, 0.2605], ["H", 0.1667, 0.1667, 0.2605], ["H", 0.3333, 0.5, 0.2605], ["H", 0.5, 0.8333, 0.2605], ["H", 0.5, 0.3333, 0.2605], ["H", 0.6667, 0.6667, 0.2605], ["H", 0.8333, 0.0, 0.2605], ["H", 0.6667, 0.1667, 0.2605], ["H", 0.8333, 0.5, 0.2605], ["H", 0.0, 0.8333, 0.2605], ["H", 0.0, 0.3333, 0.2605], ["O", 0.2804, 0.6292, 0.7398], ["O", 0.4751, 0.8687, 0.8867], ["O", 0.6537, 0.3196, 0.9622], ["Si", 0.4833, 0.9685, 0.704], ["O", 0.33, 0.4605, 0.9202], ["O", 0.092, 0.4906, 0.9064], ["Mg", 0.1901, 0.3205, 0.7699], ["Si", 0.2222, 0.4673, 0.8947], ["O", 0.5056, 0.0239, 0.6403], ["Mg", 0.6515, 0.9973, 0.6596], ["Mg", 0.4187, 0.0348, 0.8736], ["O", 0.8844, 0.829, 0.7572], ["Mg", 0.1796, 0.6476, 0.6613], ["O", 0.8366, 0.4201, 0.6977], ["O", 0.5225, 0.7692, 0.7751], ["O", 0.0081, 0.4911, 0.6417], ["Mg", 0.973, 0.4613, 0.7879], ["O", 0.2593, 0.8136, 0.7856], ["O", 0.5425, 0.3662, 0.6996], ["O", 0.9731, 0.0053, 0.9624], ["Mg", 0.6385, 0.7472, 0.8066], ["O", 0.6388, 0.1538, 0.8581], ["O", 0.1056, 0.6438, 0.6995], ["Mg", 0.1028, 0.8164, 0.8145], ["O", 0.826, 0.1592, 0.6421], ["O", 0.1565, 0.1658, 0.6917], ["N", 0.3207, 0.9983, 0.8328], ["O", 0.8005, 0.2858, 0.9169], ["O", 0.8049, 0.2726, 0.8093], ["Mg", 0.8246, 0.6051, 0.7628], ["O", 0.1795, 0.852, 0.9629], ["Si", 0.0458, 0.1681, 0.8671], ["O", 0.9922, 0.5145, 0.9631], ["O", 0.3937, 0.7845, 0.8283], ["O", 0.3603, 0.3575, 0.797], ["Mg", 0.9972, 0.1496, 0.7183], ["Si", 0.444, 0.5845, 0.9433], ["Si", 0.4445, 0.616, 0.6672], ["O", 0.996, 0.7686, 0.853], ["O", 0.8239, 0.6684, 0.6442], ["O", 0.6738, 0.8379, 0.6425], ["Mg", 0.9867, 0.3529, 0.9422], ["O", 0.024, 0.1242, 0.7612], ["Mg", 0.8284, 0.5787, 0.8355], ["Mg", 0.8073, 0.9457, 0.8484], ["O", 0.4937, 0.5255, 0.6446], ["O", 0.4899, 0.4873, 0.9641], ["O", 0.9761, 0.5567, 0.7484], ["Mg", 0.1638, 0.9265, 0.6774], ["O", 0.643, 0.5636, 0.8114], ["Si", 0.1598, 0.1702, 0.6569], ["N", 0.0296, 0.0071, 0.6436], ["Mg", 0.9037, 0.4815, 0.8954], ["O", 0.9453, 0.7419, 0.9082], ["Mg", 0.2579, 0.4276, 0.8295], ["Mg", 0.6618, 0.2925, 0.721], ["O", 0.168, 0.8145, 0.6431], ["Mg", 0.2664, 0.1401, 0.8179], ["Si", 0.8021, 0.2564, 0.8462], ["Mg", 0.3094, 0.6575, 0.7828], ["Si", 0.827, 0.0086, 0.9518], ["O", 0.1001, 0.9827, 0.7959], ["Mg", 0.6543, 0.8178, 0.7184], ["O", 0.2881, 0.5376, 0.6842], ["Mg", 0.846, 0.8498, 0.6611], ["N", 0.5504, 0.0276, 0.792], ["Si", 0.6576, 0.3018, 0.9263], ["O", 0.6721, 0.3393, 0.6445], ["Mg", 0.1957, 0.7719, 0.7383], ["Si", 0.235, 0.492, 0.7187], ["Si", 0.9604, 0.975, 0.7809], ["Si", 0.3858, 0.9211, 0.8111], ["Mg", 0.0106, 0.6978, 0.946], ["O", 0.845, 0.1608, 0.9656], ["N", 0.8875, 0.164, 0.8589], ["O", 0.7103, 0.9852, 0.7436], ["N", 0.3742, 0.6742, 0.9601], ["Si", 0.9907, 0.4947, 0.7165], ["O", 0.7217, 0.2772, 0.7585], ["O", 0.7089, 0.4585, 0.9107], ["O", 0.5594, 0.29, 0.8004], ["O", 0.8158, 0.663, 0.7111], ["Si", 0.4502, 0.7476, 0.8606], ["O", 0.3544, 0.9853, 0.6904], ["Mg", 0.34, 0.0152, 0.9392], ["O", 0.4442, 0.9274, 0.7388], ["O", 0.3285, 0.4112, 0.7307], ["Si", 0.924, 0.8257, 0.7216], ["O", 0.135, 0.2769, 0.8947], ["O", 0.8643, 0.4281, 0.8545], ["O", 0.8657, 0.9221, 0.703], ["O", 0.1405, 0.3268, 0.9636], ["O", 0.6231, 0.1277, 0.6945], ["O", 0.9923, 0.9925, 0.8746], ["O", 0.1621, 0.4596, 0.7946], ["O", 0.1662, 0.312, 0.641], ["Si", 0.5032, 0.4643, 0.7222], ["Si", 0.5691, 0.9329, 0.7633], ["Mg", 0.7108, 0.0992, 0.8938], ["O", 0.3173, 0.1644, 0.9616], ["Mg", 0.4862, 0.1725, 0.666], ["N", 0.5915, 0.485, 0.7544], ["O", 0.8312, 0.9258, 0.8053], ["O", 0.5267, 0.8516, 0.69], ["O", 0.8298, 0.6703, 0.9636], ["O", 0.4936, 0.989, 0.9614], ["Mg", 0.5325, 0.8529, 0.9349], ["Mg", 0.7342, 0.6431, 0.9252], ["Mg", 0.2413, 0.2633, 0.9379], ["O", 0.6122, 0.7806, 0.8491], ["O", 0.7714, 0.9944, 0.9188], ["O", 0.9351, 0.62, 0.7997], ["O", 0.1627, 0.2223, 0.8403], ["O", 0.5142, 0.1586, 0.9127], ["N", 0.054, 0.3725, 0.719], ["N", 0.3214, 0.5646, 0.8653], ["Mg", 0.7361, 0.5229, 0.6768], ["O", 0.092, 0.8791, 0.7185], ["O", 0.3682, 0.6803, 0.6417], ["Si", 0.5365, 0.4266, 0.7899], ["O", 0.5791, 0.6894, 0.9225], ["Mg", 0.8461, 0.3282, 0.6616], ["Si", 0.0481, 0.8662, 0.8835], ["Si", 0.6524, 0.2125, 0.7897], ["O", 0.3175, 0.1739, 0.6435], ["O", 0.2137, 0.9563, 0.896], ["O", 0.6866, 0.8704, 0.9672], ["O", 0.544, 0.6148, 0.6988]]}, "structure_after_r2scan": {"lattice_angstrom": [[9.228, 5.328, 0.0], [-9.228, 5.328, 0.0], [0.0, 0.0, 45.189]], "sites_fractional": [["Si", 0.0033, 0.4982, 0.6062], ["Si", 0.1665, 0.8304, 0.6081], ["Si", 0.0054, 0.9984, 0.606], ["Si", 0.1657, 0.3297, 0.6052], ["Si", 0.3423, 0.6695, 0.6054], ["Si", 0.3311, 0.1662, 0.6059], ["Si", 0.4992, 0.503, 0.6074], ["Si", 0.6699, 0.8338, 0.606], ["Si", 0.5001, 0.0042, 0.6055], ["Si", 0.6697, 0.3341, 0.6077], ["Si", 0.833, 0.6641, 0.6079], ["Si", 0.8335, 0.163, 0.6061], ["C", 0.1716, 0.6665, 0.5934], ["C", 0.3308, 0.9996, 0.5929], ["C", 0.1684, 0.1664, 0.5911], ["C", 0.3334, 0.4989, 0.5926], ["C", 0.5042, 0.8369, 0.5923], ["C", 0.5013, 0.335, 0.5947], ["C", 0.6666, 0.6651, 0.5931], ["C", 0.8366, 0.9988, 0.5924], ["C", 0.669, 0.169, 0.5921], ["C", 0.8353, 0.4998, 0.5935], ["C", 0.9998, 0.8289, 0.593], ["C", 0.0001, 0.3308, 0.5924], ["Si", 0.1676, 0.6668, 0.5511], ["Si", 0.3321, 0.9997, 0.5509], ["Si", 0.1667, 0.1662, 0.5501], ["Si", 0.3333, 0.4997, 0.5506], ["Si", 0.5009, 0.8342, 0.5506], ["Si", 0.5004, 0.3338, 0.5514], ["Si", 0.6667, 0.6663, 0.551], ["Si", 0.8338, 0.9997, 0.5507], ["Si", 0.6674, 0.1676, 0.5507], ["Si", 0.8335, 0.4999, 0.5512], ["Si", 0.9997, 0.8321, 0.5512], ["Si", 0.9996, 0.3325, 0.5506], ["C", 0.1667, 0.5, 0.5369], ["C", 0.3333, 0.8333, 0.5369], ["C", 0.1667, 1.0, 0.5369], ["C", 0.3333, 0.3333, 0.5369], ["C", 0.5, 0.6667, 0.5369], ["C", 0.5, 0.1667, 0.5369], ["C", 0.6667, 0.5, 0.5369], ["C", 0.8333, 0.8333, 0.5369], ["C", 0.6667, 1.0, 0.5369], ["C", 0.8333, 0.3333, 0.5369], ["C", 0.0, 0.6667, 0.5369], ["C", 0.0, 0.1667, 0.5369], ["Si", 0.1667, 0.5, 0.495], ["Si", 0.3333, 0.8333, 0.495], ["Si", 0.1667, 1.0, 0.495], ["Si", 0.3333, 0.3333, 0.495], ["Si", 0.5, 0.6667, 0.495], ["Si", 0.5, 0.1667, 0.495], ["Si", 0.6667, 0.5, 0.495], ["Si", 0.8333, 0.8333, 0.495], ["Si", 0.6667, 1.0, 0.495], ["Si", 0.8333, 0.3333, 0.495], ["Si", 0.0, 0.6667, 0.495], ["Si", 0.0, 0.1667, 0.495], ["C", 0.1667, 0.6667, 0.481], ["C", 0.3333, 0.0, 0.481], ["C", 0.1667, 0.1667, 0.481], ["C", 0.3333, 0.5, 0.481], ["C", 0.5, 0.8333, 0.481], ["C", 0.5, 0.3333, 0.481], ["C", 0.6667, 0.6667, 0.481], ["C", 0.8333, 0.0, 0.481], ["C", 0.6667, 0.1667, 0.481], ["C", 0.8333, 0.5, 0.481], ["C", 0.0, 0.8333, 0.481], ["C", 0.0, 0.3333, 0.481], ["Si", 0.1667, 0.6667, 0.4393], ["Si", 0.3333, 0.0, 0.4393], ["Si", 0.1667, 0.1667, 0.4393], ["Si", 0.3333, 0.5, 0.4393], ["Si", 0.5, 0.8333, 0.4393], ["Si", 0.5, 0.3333, 0.4393], ["Si", 0.6667, 0.6667, 0.4393], ["Si", 0.8333, 0.0, 0.4393], ["Si", 0.6667, 0.1667, 0.4393], ["Si", 0.8333, 0.5, 0.4393], ["Si", 0.0, 0.8333, 0.4393], ["Si", 0.0, 0.3333, 0.4393], ["C", 1.0, 0.5, 0.4255], ["C", 0.1667, 0.8333, 0.4255], ["C", 0.0, 0.0, 0.4255], ["C", 0.1667, 0.3333, 0.4255], ["C", 0.3333, 0.6667, 0.4255], ["C", 0.3333, 0.1667, 0.4255], ["C", 0.5, 0.5, 0.4255], ["C", 0.6667, 0.8333, 0.4255], ["C", 0.5, 1.0, 0.4255], ["C", 0.6667, 0.3333, 0.4255], ["C", 0.8333, 0.6667, 0.4255], ["C", 0.8333, 0.1667, 0.4255], ["Si", 1.0, 0.5, 0.3836], ["Si", 0.1667, 0.8333, 0.3836], ["Si", 0.0, 0.0, 0.3836], ["Si", 0.1667, 0.3333, 0.3836], ["Si", 0.3333, 0.6667, 0.3836], ["Si", 0.3333, 0.1667, 0.3836], ["Si", 0.5, 0.5, 0.3836], ["Si", 0.6667, 0.8333, 0.3836], ["Si", 0.5, 1.0, 0.3836], ["Si", 0.6667, 0.3333, 0.3836], ["Si", 0.8333, 0.6667, 0.3836], ["Si", 0.8333, 0.1667, 0.3836], ["C", 0.1667, 0.6667, 0.3696], ["C", 0.3333, 0.0, 0.3696], ["C", 0.1667, 0.1667, 0.3696], ["C", 0.3333, 0.5, 0.3696], ["C", 0.5, 0.8333, 0.3696], ["C", 0.5, 0.3333, 0.3696], ["C", 0.6667, 0.6667, 0.3696], ["C", 0.8333, 0.0, 0.3696], ["C", 0.6667, 0.1667, 0.3696], ["C", 0.8333, 0.5, 0.3696], ["C", 0.0, 0.8333, 0.3696], ["C", 0.0, 0.3333, 0.3696], ["H", 0.1667, 0.6667, 0.3459], ["H", 0.3333, 0.0, 0.3459], ["H", 0.1667, 0.1667, 0.3459], ["H", 0.3333, 0.5, 0.3459], ["H", 0.5, 0.8333, 0.3459], ["H", 0.5, 0.3333, 0.3459], ["H", 0.6667, 0.6667, 0.3459], ["H", 0.8333, 0.0, 0.3459], ["H", 0.6667, 0.1667, 0.3459], ["H", 0.8333, 0.5, 0.3459], ["H", 0.0, 0.8333, 0.3459], ["H", 0.0, 0.3333, 0.3459], ["Si", 0.9975, 0.5049, 0.9997], ["Si", 0.1704, 0.8373, 0.9993], ["Si", 0.9967, 0.9995, 0.0003], ["Si", 0.1599, 0.3324, 0.9999], ["Si", 0.338, 0.6656, 0.9973], ["Si", 0.3291, 0.166, 0.9985], ["Si", 0.4962, 0.4961, 0.0011], ["Si", 0.6649, 0.8357, 0.0033], ["Si", 0.4976, 0.9959, 0.9981], ["Si", 0.663, 0.33, 0.9989], ["Si", 0.8282, 0.6657, 0.9997], ["Si", 0.8325, 0.1671, 0.0028], ["C", 0.1692, 0.6685, 0.0125], ["C", 0.3347, 0.0029, 0.0131], ["C", 0.1635, 0.1661, 0.0132], ["C", 0.3296, 0.4969, 0.0137], ["C", 0.4975, 0.8331, 0.0144], ["C", 0.4978, 0.3305, 0.0133], ["C", 0.663, 0.666, 0.014], ["C", 0.834, 0.001, 0.0159], ["C", 0.6638, 0.1646, 0.0131], ["C", 0.8284, 0.4988, 0.0135], ["C", 0.999, 0.8333, 0.013], ["C", 0.9971, 0.3367, 0.0142], ["Si", 0.1678, 0.6671, 0.0548], ["Si", 0.3339, 0.0006, 0.0551], ["Si", 0.1663, 0.1663, 0.0554], ["Si", 0.3323, 0.4996, 0.0554], ["Si", 0.4986, 0.8331, 0.0557], ["Si", 0.4994, 0.3323, 0.0553], ["Si", 0.6659, 0.6662, 0.0559], ["Si", 0.8339, 0.0003, 0.0568], ["Si", 0.6655, 0.166, 0.0554], ["Si", 0.8322, 0.4995, 0.0553], ["Si", 0.0001, 0.8334, 0.0552], ["Si", 0.9998, 0.3346, 0.0559], ["C", 0.1667, 0.5, 0.0695], ["C", 0.3333, 0.8333, 0.0695], ["C", 0.1667, 1.0, 0.0695], ["C", 0.3333, 0.3333, 0.0695], ["C", 0.5, 0.6667, 0.0695], ["C", 0.5, 0.1667, 0.0695], ["C", 0.6667, 0.5, 0.0695], ["C", 0.8333, 0.8333, 0.0695], ["C", 0.6667, 1.0, 0.0695], ["C", 0.8333, 0.3333, 0.0695], ["C", 0.0, 0.6667, 0.0695], ["C", 0.0, 0.1667, 0.0695], ["Si", 0.1667, 0.5, 0.1114], ["Si", 0.3333, 0.8333, 0.1114], ["Si", 0.1667, 1.0, 0.1114], ["Si", 0.3333, 0.3333, 0.1114], ["Si", 0.5, 0.6667, 0.1114], ["Si", 0.5, 0.1667, 0.1114], ["Si", 0.6667, 0.5, 0.1114], ["Si", 0.8333, 0.8333, 0.1114], ["Si", 0.6667, 1.0, 0.1114], ["Si", 0.8333, 0.3333, 0.1114], ["Si", 0.0, 0.6667, 0.1114], ["Si", 0.0, 0.1667, 0.1114], ["C", 0.1667, 0.6667, 0.1254], ["C", 0.3333, 0.0, 0.1254], ["C", 0.1667, 0.1667, 0.1254], ["C", 0.3333, 0.5, 0.1254], ["C", 0.5, 0.8333, 0.1254], ["C", 0.5, 0.3333, 0.1254], ["C", 0.6667, 0.6667, 0.1254], ["C", 0.8333, 0.0, 0.1254], ["C", 0.6667, 0.1667, 0.1254], ["C", 0.8333, 0.5, 0.1254], ["C", 0.0, 0.8333, 0.1254], ["C", 0.0, 0.3333, 0.1254], ["Si", 0.1667, 0.6667, 0.1672], ["Si", 0.3333, 0.0, 0.1672], ["Si", 0.1667, 0.1667, 0.1672], ["Si", 0.3333, 0.5, 0.1672], ["Si", 0.5, 0.8333, 0.1672], ["Si", 0.5, 0.3333, 0.1672], ["Si", 0.6667, 0.6667, 0.1672], ["Si", 0.8333, 0.0, 0.1672], ["Si", 0.6667, 0.1667, 0.1672], ["Si", 0.8333, 0.5, 0.1672], ["Si", 0.0, 0.8333, 0.1672], ["Si", 0.0, 0.3333, 0.1672], ["C", 1.0, 0.5, 0.181], ["C", 0.1667, 0.8333, 0.181], ["C", 0.0, 0.0, 0.181], ["C", 0.1667, 0.3333, 0.181], ["C", 0.3333, 0.6667, 0.181], ["C", 0.3333, 0.1667, 0.181], ["C", 0.5, 0.5, 0.181], ["C", 0.6667, 0.8333, 0.181], ["C", 0.5, 1.0, 0.181], ["C", 0.6667, 0.3333, 0.181], ["C", 0.8333, 0.6667, 0.181], ["C", 0.8333, 0.1667, 0.181], ["Si", 1.0, 0.5, 0.2229], ["Si", 0.1667, 0.8333, 0.2229], ["Si", 0.0, 0.0, 0.2229], ["Si", 0.1667, 0.3333, 0.2229], ["Si", 0.3333, 0.6667, 0.2229], ["Si", 0.3333, 0.1667, 0.2229], ["Si", 0.5, 0.5, 0.2229], ["Si", 0.6667, 0.8333, 0.2229], ["Si", 0.5, 1.0, 0.2229], ["Si", 0.6667, 0.3333, 0.2229], ["Si", 0.8333, 0.6667, 0.2229], ["Si", 0.8333, 0.1667, 0.2229], ["C", 0.1667, 0.6667, 0.2368], ["C", 0.3333, 0.0, 0.2368], ["C", 0.1667, 0.1667, 0.2368], ["C", 0.3333, 0.5, 0.2368], ["C", 0.5, 0.8333, 0.2368], ["C", 0.5, 0.3333, 0.2368], ["C", 0.6667, 0.6667, 0.2368], ["C", 0.8333, 0.0, 0.2368], ["C", 0.6667, 0.1667, 0.2368], ["C", 0.8333, 0.5, 0.2368], ["C", 0.0, 0.8333, 0.2368], ["C", 0.0, 0.3333, 0.2368], ["H", 0.1667, 0.6667, 0.2605], ["H", 0.3333, 0.0, 0.2605], ["H", 0.1667, 0.1667, 0.2605], ["H", 0.3333, 0.5, 0.2605], ["H", 0.5, 0.8333, 0.2605], ["H", 0.5, 0.3333, 0.2605], ["H", 0.6667, 0.6667, 0.2605], ["H", 0.8333, 0.0, 0.2605], ["H", 0.6667, 0.1667, 0.2605], ["H", 0.8333, 0.5, 0.2605], ["H", 0.0, 0.8333, 0.2605], ["H", 0.0, 0.3333, 0.2605], ["O", 0.2761, 0.6114, 0.7407], ["O", 0.4679, 0.857, 0.8875], ["O", 0.6512, 0.3148, 0.9627], ["Si", 0.4799, 0.9603, 0.7047], ["O", 0.3253, 0.4484, 0.921], ["O", 0.0887, 0.4802, 0.907], ["Mg", 0.1806, 0.3071, 0.7706], ["Si", 0.2185, 0.456, 0.8953], ["O", 0.5046, 0.0204, 0.6408], ["Mg", 0.65, 0.9932, 0.6603], ["Mg", 0.4135, 0.0235, 0.8742], ["O", 0.8794, 0.8163, 0.7575], ["Mg", 0.1771, 0.6493, 0.6619], ["O", 0.8352, 0.4111, 0.6983], ["O", 0.5138, 0.7548, 0.7763], ["O", 0.0082, 0.491, 0.6421], ["Mg", 0.9667, 0.4494, 0.7891], ["O", 0.2525, 0.7982, 0.7863], ["O", 0.5397, 0.356, 0.6995], ["O", 0.9727, 0.0035, 0.9627], ["Mg", 0.6312, 0.7342, 0.8075], ["O", 0.6341, 0.1436, 0.8588], ["O", 0.1053, 0.6315, 0.701], ["Mg", 0.0956, 0.803, 0.8149], ["O", 0.8246, 0.1556, 0.6425], ["O", 0.1567, 0.1526, 0.6915], ["N", 0.3131, 0.9837, 0.8335], ["O", 0.7976, 0.2803, 0.9177], ["O", 0.7974, 0.2603, 0.8098], ["Mg", 0.8188, 0.5912, 0.7628], ["O", 0.1761, 0.8473, 0.9632], ["Si", 0.0407, 0.1578, 0.8676], ["O", 0.9903, 0.5108, 0.9635], ["O", 0.3886, 0.7716, 0.8292], ["O", 0.3526, 0.3427, 0.797], ["Mg", 0.9953, 0.1367, 0.7183], ["Si", 0.4394, 0.5765, 0.9434], ["Si", 0.4364, 0.6027, 0.6673], ["O", 0.9893, 0.7585, 0.8536], ["O", 0.8225, 0.6645, 0.6444], ["O", 0.6745, 0.837, 0.6426], ["Mg", 0.9843, 0.3485, 0.943], ["O", 0.0158, 0.1102, 0.7615], ["Mg", 0.8205, 0.5681, 0.8361], ["Mg", 0.8015, 0.9357, 0.849], ["O", 0.491, 0.519, 0.6446], ["O", 0.4924, 0.4867, 0.9646], ["O", 0.9712, 0.5413, 0.7494], ["Mg", 0.1657, 0.9344, 0.6785], ["O", 0.6315, 0.5485, 0.8121], ["Si", 0.1588, 0.1662, 0.6566], ["N", 0.0268, 0.0054, 0.6436], ["Mg", 0.9007, 0.4729, 0.8956], ["O", 0.9404, 0.7352, 0.9086], ["Mg", 0.2544, 0.4158, 0.83], ["Mg", 0.6596, 0.2846, 0.7214], ["O", 0.1671, 0.8162, 0.644], ["Mg", 0.2594, 0.1257, 0.8184], ["Si", 0.7967, 0.2455, 0.8466], ["Mg", 0.3016, 0.642, 0.7836], ["Si", 0.8256, 0.0041, 0.9518], ["O", 0.0933, 0.9703, 0.7964], ["Mg", 0.6482, 0.8049, 0.7183], ["O", 0.2824, 0.5239, 0.6845], ["Mg", 0.845, 0.8459, 0.6608], ["N", 0.5433, 0.0138, 0.7926], ["Si", 0.6543, 0.2959, 0.9269], ["O", 0.6735, 0.3362, 0.6448], ["Mg", 0.1927, 0.7589, 0.739], ["Si", 0.2305, 0.4769, 0.7189], ["Si", 0.9533, 0.9613, 0.7812], ["Si", 0.379, 0.9071, 0.8119], ["Mg", 0.0076, 0.693, 0.9463], ["O", 0.8418, 0.1556, 0.9658], ["N", 0.8838, 0.1556, 0.8593], ["O", 0.7007, 0.968, 0.7441], ["N", 0.3711, 0.667, 0.9604], ["Si", 0.988, 0.4816, 0.7174], ["O", 0.7143, 0.2609, 0.7586], ["O", 0.7046, 0.4518, 0.911], ["O", 0.5531, 0.2769, 0.8005], ["O", 0.8095, 0.6496, 0.712], ["Si", 0.4454, 0.7359, 0.8616], ["O", 0.3542, 0.9841, 0.6916], ["Mg", 0.3372, 0.0099, 0.94], ["O", 0.4355, 0.9127, 0.7392], ["O", 0.3235, 0.3952, 0.7305], ["Si", 0.919, 0.8128, 0.7219], ["O", 0.1296, 0.2651, 0.8955], ["O", 0.8593, 0.4173, 0.8549], ["O", 0.8622, 0.9109, 0.7034], ["O", 0.1372, 0.3217, 0.9641], ["O", 0.6224, 0.118, 0.6955], ["O", 0.987, 0.983, 0.8753], ["O", 0.1538, 0.4455, 0.7959], ["O", 0.1662, 0.3094, 0.6415], ["Si", 0.4985, 0.4519, 0.7222], ["Si", 0.5602, 0.9176, 0.7639], ["Mg", 0.706, 0.094, 0.8949], ["O", 0.3152, 0.1604, 0.9621], ["Mg", 0.4873, 0.1691, 0.6665], ["N", 0.5855, 0.4715, 0.7546], ["O", 0.8249, 0.9123, 0.8058], ["O", 0.5216, 0.8429, 0.6904], ["O", 0.8285, 0.6676, 0.9639], ["O", 0.4901, 0.983, 0.9619], ["Mg", 0.5263, 0.8444, 0.9354], ["Mg", 0.7286, 0.6357, 0.926], ["Mg", 0.2276, 0.2479, 0.9382], ["O", 0.6076, 0.7694, 0.8502], ["O", 0.7737, 0.9909, 0.9186], ["O", 0.9263, 0.6071, 0.8004], ["O", 0.1593, 0.2112, 0.8412], ["O", 0.5122, 0.1512, 0.9135], ["N", 0.0495, 0.3579, 0.7196], ["N", 0.3175, 0.5526, 0.866], ["Mg", 0.7357, 0.5154, 0.6765], ["O", 0.0869, 0.8667, 0.7189], ["O", 0.3649, 0.6739, 0.6426], ["Si", 0.5287, 0.4125, 0.79], ["O", 0.573, 0.6817, 0.9222], ["Mg", 0.8496, 0.3259, 0.6616], ["Si", 0.0428, 0.8576, 0.8838], ["Si", 0.6452, 0.1983, 0.79], ["O", 0.3166, 0.1703, 0.6437], ["O", 0.2083, 0.9481, 0.8965], ["O", 0.6853, 0.8664, 0.9671], ["O", 0.5375, 0.6029, 0.6989]]}, "definitions": "The barrier for holes is the channel's valence edge less the insulator's, and that for electrons is the insulator's conduction edge less the channel's. By our own rule, the glass's valence edge passes over one filled level for every 20 anions, which in oxides usually puts it 0.2 to 0.7 eV under the highest, and with nitrogen can put it further. Its conduction edge passes over up to as many empty levels that are spread over fewer than ten atoms.", "run_times": ["r²SCAN and HSE06 on the channel's crystal (8 atoms): 8 s on 16 vCPUs (Intel Xeon).", "melt, quench and vibrations of the glass with PET-MAD, 6 runs (128 atoms): 2,172 to 3,231 s each on 4 vCPUs (AMD EPYC).", "r²SCAN relaxation of the glass in the DFT code, 6 runs (128 atoms): 153 to 487 s each on 16 vCPUs (AMD EPYC, Intel Xeon).", "levels of the glass in the DFT code, once with HSE06 and twice with dielectric-dependent PBE0, 6 runs (128 atoms): 272 to 556 s each on 16 vCPUs (AMD EPYC).", "melt and quench of the insulator on the channel with PET-MAD, 10 runs (296 atoms): 1,374 to 2,069 s each on 16 vCPUs (AMD EPYC).", "r²SCAN relaxation of the stack in the DFT code, 10 runs (392 atoms): 215 to 770 s each on 16 vCPUs (AMD EPYC, Intel Xeon)."]}